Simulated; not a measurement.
{"title": "Fe dissolved in Os", "series": ["Fe in elemental metals, on the host's site", "Guests in Os, on the host's site"], "method": "Plane-wave PAW DFT in our DFT code, in a neutral periodic cell of the ideal crystal, of fixed size, at 0 K, with no zero-point energy or spin–orbit coupling. The learned potential PET-OMat-S 1.0 proposed starting structures, and gives none of the values. r²SCAN relaxed them with quicker settings: a 3×3×2 k-mesh, a smearing of 0.2 eV, coarser grids, larger cores for a host's late metals, and plane waves that fade out around 390 eV. r²SCAN's energies are single points at those structures, on a 6×6×5 mesh (interpolated from a coarser one) with that cutoff at 570 eV and a search for lower electronic and magnetic states, and are extrapolated from a smearing of 0.1 eV to none. PBEsol, RPBE and optB86b-vdW gave single points on the coarse mesh, with spin only where r²SCAN has moments and with those structures stretched to each one's own lattice, and take r²SCAN's correction for the mesh.", "definitions": "A solution energy is that of putting one guest atom in the crystal, and is positive where that costs energy. The guest comes from body-centred cubic Fe, whose atoms' moments, in μB, are 2.6 in r²SCAN, 2.1 in PBEsol, 2.2 in RPBE and 2.1 in optB86b-vdW. A removed host atom joins the host. A relaxation volume is by how much the defect would swell the crystal at a fixed shape (which the bulk modulus also assumes), from the cell's pressure. The strain energy is roughly what that swelling would take off the solution energy, and hasn't been taken off. A route's highest saddle includes the making of any vacancy, and so is its activation energy in equilibrium, along its easiest direction. Routes and sites that aren't listed aren't compared, and may be lower.", "known_errors": "These solution energies haven't been checked against measurements. In metals, solutes' activation energies by vacancies were on average 6% off the measured ones, and their differences 74%. That misses our mark for the differences. In tests, a final mesh 1.6 times as dense moved 9 solution energies by 0.03 eV on average (0.9% of their size, and 0.06 eV at most). Cells of twice the size moved 15 solution energies by 0.05 eV on average (1.4% of their size, and 0.19 eV at most). VASP in our DFT code's place moved 9 solution energies by 0.01 eV on average (0.3% of their size, and 0.03 eV at most).", "host": {"name": "Os", "structure": "hexagonal close-packed", "space_group": "P6_3/mmc (194)", "r²SCAN lattice constants, Å": [2.738, 2.738, 4.318], "r²SCAN bulk modulus, GPa": 427, "supercell": "96 sites, at least 10.95 Å from their images"}, "sites": {"on the Os site": {"solution energy, eV": {"r²SCAN": 0.54, "PBEsol": 0.17, "RPBE": 0.27, "optB86b-vdW": 0.21}, "agreement": "r²SCAN, PBEsol, RPBE and optB86b-vdW put it from 0.17 to 0.54 eV, a spread of 69% of r²SCAN's value.", "in r²SCAN": {"guest's nearest atoms' distances, Å": {"Os": [2.66, 2.66, 2.66, 2.66, 2.67, 2.67, 2.73, 2.73, 2.73, 2.74, 2.74, 2.74]}, "guest's Bader charge, e": 0.57, "guest's Bader volume, Å³": 9.6, "guest's moment, μB": 2.53, "relaxation volume, Å³": -1.9, "guest's moment in the other methods, μB": {"PBEsol": 0.0, "RPBE": 1.31, "optB86b-vdW": 0.0}, "those distances in the perfect crystal, Å": {"Os": [2.68, 2.68, 2.68, 2.68, 2.68, 2.68, 2.74, 2.74, 2.74, 2.74, 2.74, 2.74]}, "guest's distance from the site, Å": 0.0, "largest move of a host atom, Å": 0.01, "strain energy of the fixed cell, eV": 0.0, "atoms around the guest (x y z from it, Å)": "Os -1.36 -0.78 -2.15; Os 1.36 -0.78 -2.15; Os 0.00 1.57 -2.15; Os -1.36 -0.78 2.16; Os 1.36 -0.78 2.16; Os 0.00 1.57 2.16; Os -1.37 -2.37 0.00; Os 1.37 -2.37 0.00; Os -2.73 0.00 0.00; Os 2.74 0.00 0.00; Os -1.37 2.37 0.00; Os 1.37 2.37 0.00"}}}, "compared": {"each route's highest saddle over the guest on its lowest site, eV": {"by vacancies": {"r²SCAN": 6.04, "PBEsol": 6.39, "RPBE": 5.72, "optB86b-vdW": 6.04}}}, "run_times": ["r²SCAN relaxation of the perfect supercell, in our DFT code (96 atoms): 90 s on 16 vCPUs (AMD EPYC).", "r²SCAN single points at the full cutoff, on the fine mesh with a search for lower electronic states, and on the coarse mesh, in our DFT code (96 atoms): 1,762 s on 16 vCPUs (AMD EPYC).", "single points in PBEsol, RPBE, optB86b-vdW, in our DFT code (96 atoms): 238 s on 8 vCPUs (AMD EPYC).", "relaxations of a reference crystal or molecule in each functional, in our DFT code, 4 runs (2 atoms): 11 to 29 s each on 8 vCPUs (AMD EPYC).", "a search for single sites' forms with the learned potential PET-OMat-S 1.0, which only proposes structures (96 atoms): 47 s on 4 vCPUs (AMD EPYC).", "r²SCAN relaxations of one site, in our DFT code (96 atoms): 509 s on 8 vCPUs (AMD EPYC 9755).", "r²SCAN single points at the full cutoff, on the fine mesh with a search for lower electronic states, and on the coarse mesh, in our DFT code (96 atoms): 35 s on one H100.", "single points in PBEsol, RPBE, optB86b-vdW, in our DFT code (96 atoms): 68 s on one H100."]}